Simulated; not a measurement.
{"formula": "YScIr2Ge4", "space_group": "Immm", "property": "optical response and colour of a metal", "method": {"name": "r²SCAN", "program": "dft", "known_error": "In our tests on 21 metals, its reflectance near 633 nm missed the measured one by 4 percentage points in the median, but by 19 to 28 in copper, TiN and AuAl₂, and in an earlier test by 38 in VN."}, "notes": ["The spectrum is that of independent particles, without local fields or spin–orbit coupling. The free electrons' damping isn't calculated, but taken as 0.1 eV. The transitions between bands are smeared by 0.1 eV, and their lifetimes, which would smooth peaks and dips, are left out.", "A reflectance is a flat surface's at normal incidence, and the colour is that of its mirror reflection in daylight. They and ε are means over polarisations. The film is free-standing and has that mean ε, and the sunlight is AM1.5G. The sphere is far smaller than the wavelength, and a value for a range is a mean over photon energy. The dip is the lowest clear local minimum from 390 to 750 nm, and its place is only rough.", "The lowest plasmon is taken as the first energy at which ε₁ rises through zero with an ε₂ under 2, or under 5 if that zero is sharp. The strongest peak of energy loss can lie far higher. Over 8 eV ε₁ often grazes zero, so the plasmon can be many eV wide, and another zero could have counted. Its energy hasn't been tested against measurement."], "structure": {"cell": {"a": 4.17, "b": 8.716, "c": 16.069}, "sites": [["Y", "4g", 0, 0.2402, 0], ["Sc", "4i", 0, 0, 0.2053], ["Ir", "8l", 0, 0.2492, 0.3538], ["Ge", "4i", 0, 0, 0.4231], ["Ge", "4j", 0.5, 0, 0.0778], ["Ge", "8l", 0, 0.3488, 0.2048]], "relaxed_in": "r²SCAN", "starting_structure": "a guess, made by putting other elements into another crystal's structure, and relaxing or resizing it with learned potentials"}, "values": {"unscreened_plasma_energy_of_free_electrons_eV": 3.3, "least_unscreened_plasma_energy_over_polarisations_eV": 2.45, "polarisation_of_plasmon_and_onset": "along a", "lowest_plasmon_eV": 18.13, "interband_onset_eV": null, "reflectance_percent": {"450 nm": 45, "550 nm": 45, "633 nm": 43, "650 nm": 42}, "permittivity_at_633_nm": {"ε1": 9.5, "ε2": 15}, "dip_in_reflectance": {"wavelength_nm": 680, "reflectance_percent": 41}, "interband_ε2": {"0.5 eV": 44, "0.75 eV": 32, "1 eV": 24, "1.25 eV": 18, "1.5 eV": 16, "2 eV": 15, "3 eV": 16, "5 eV": 9.9}, "colour_CIELAB": {"L*": 73, "a*": -1, "b*": -1, "C*": 1}, "sunlight_absorbed_by_an_opaque_piece_percent": 51, "daylight_through_a_10_nm_film_percent": 27, "width_of_hyperbolic_range_eV": 0.0, "absorption_of_a_small_sphere_in_water_um2_per_um3": {"400 to 700 nm": 12, "700 to 1350 nm": 7.2}, "mean_interband_ε2_from_800_to_2500_nm": 25}, "ground_state": {"method": "r²SCAN", "program": "dft", "energy_above_hull_meV_per_atom": 0, "magnetic_order": "none"}, "notes_on_the_results": {"notes": ["The free electrons' plasma energy is 3.30 eV (4.5 along a, 2.5 along b and 2.5 along c). The plasmon is given for light polarised along a, where the crystal conducts best. That polarisation's ε₁ first rises through zero at 1.22 eV, but with an ε₂ of 13 that is too damped to count as a plasmon. The lowest zero that is sharp, or has little loss, is the plasmon at 18.13 eV.", "Up to 8 eV, the mean ε₂ of the transitions between bands has a local peak of 16 at 2.2 eV. For light polarised along a, the ε₂ of the transitions between bands is already over 1 at 0.3 eV, the lowest energy that is looked at, so no onset is given. A clear window, in which it stays under 1 just above the plasmon, is looked for only where the plasmon lies under 5 eV.", "At 633 nm, depending on the polarisation, it reflects 40% along a, 42% along b and 47% along c, a contrast of 7 points.", "The absorption of a small sphere of it in water has no strong, clear peak between 0.5 and 5 eV, but rises to 47 μm² per μm³ by 5 eV. The sphere's plasmon needs ε₁ near −3.5 and a small ε₂.", "From 3.81 eV to 6.30 eV, ε₁ is negative for one polarisation and positive for another, and that is the widest of several such stretches. But to count as hyperbolic it has to be larger in size than ε₂ in both, and no such range is 0.05 eV wide. Within that stretch it comes nearest at 5.62 eV, where ε is 1.9 + 8.8i along a, −1.9 + 8.8i along b and 0.14 + 8.0i along c."]}, "run_times": {"this_property": ["r²SCAN single point with independent-particle optics (16 atoms, 225 k-points, 240 bands, k·p interpolation between the k-points): 69 s on 16 vCPUs (AMD EPYC)."]}}